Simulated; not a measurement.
{"what": "The passage of one C atom through graphene with a divacancy whose 4 rim atoms each carry one H.", "series": ["Non-metal atoms through graphene with a divacancy whose 4 rim atoms each carry one H (the atom changes)", "C atoms through openings in graphene (the opening changes)"], "method": "Plane-wave PAW DFT in VASP 6.6.1, with Gaussian smearing of 0.05 eV, and a correction of the energy for the cell's dipole. Structures, and every value that names no other method, are from r²SCAN+rVV10 on a shifted 2×2 k-mesh, at its own lattice constant. Structures, paths and vibrations are on quicker settings (450 eV, coarser grids and softer datasets), and the values under energies are single points at 500 eV. At each minimum and top the next lower total moment was tried too. So was the next higher, if the free guest and the empty sheet have that much, if moments were opposed, or if the gap for turning a spin was under 1.2 eV. Where a low-lying state had two or more unpaired electrons on separate atoms, one start with those opposed was tried as well. The values of HSE06+D3(BJ), rev-vdW-DF2, RPBE+D3(0) are single points at those structures, from r²SCAN+rVV10's lowest spin state and any of another total within 0.4 eV, and not their own minima or saddles. D3 is added by the library dftd3, with no three-body term. Each value under energies includes the change that r²SCAN+rVV10 gave on a shifted 4×4 k-mesh. The periodic cell is neutral, with one guest, and the sheet free-standing, with no substrate or field. Spin is collinear, with no spin–orbit coupling. Energies are static, with no zero-point or thermal terms, except where they say so.", "search": "The learned potential PET-MAD-S 1.6 proposed the structures: it dropped the atom on up to ten spots of each face (or of one, where they're alike) and put it at 16 random places in the sheet, all within 2.5 Å of the defect's middle, and relaxed 2 ways through, of which 1 had its minima relaxed in DFT. The minima and tops given here were then relaxed in r²SCAN+rVV10, with every atom free and the cell fixed, by our own optimiser. A hop's images were roughly relaxed across it, each with a spring to its proposed place, and its saddle was then converged with no spring. A saddle's order was tested only in the guest's own vibrations. The atom was also dropped into the widest channel in r²SCAN+rVV10 itself, and straight over the potential's best landing if that lay within the sheet and no other drop had reached it. The path is the lowest over all those hops, which may be joined through copies by symmetry. Hops that looked far lower than the highest weren't climbed. No path was tried on which the atom stays behind in place of one of the sheet's, or carries one away, so a lower route may exist.", "lab_check": "This kind missed its only measured barrier: r²SCAN+rVV10 gives 4.2 eV for H through flat graphene, four times the 1.0 eV that one lab infers for it (Sun et al., arXiv:1912.09220), perhaps of another process. H's binding to graphene is within 3% of a value inferred from its lifetime on graphite, and Si's bond in graphene's vacancy within 4% of its imaged length. Six of seven observed sites or moments are right. The exception is H on h-BN, which is seen on B in a thin film, and here rests unbonded. Nothing is checked for the chalcogenides, or for a barrier at a defect.", "known_errors": "The search can miss a lower path or minimum. Two random cases that were searched again, harder and from another seed, gave the same within 1 meV, which is too few to say how often. The cell's size is still untested for atoms. The other functionals are at the main one's lattice constant, so part of their spread is strain. In graphene and h-BN, RPBE gains about 0.8 eV for each Å by which the sheet's bonds lengthen in all, which can be most of a low barrier, and rev-vdW-DF2 a third of that. ", "definitions": "A minimum counts if the guest has pulled none of the sheet's atoms from its place and lies within 3.3 Å of the defect's axis, or else only where no other was found. A landing is the lowest such one that an atom dropped from that side relaxed into, which can lie within the sheet, or any lower one on the paths at over 0.5 Å from the middle on that side, if the way from there has the same top. A barrier is the path's top over that landing, so it leaves out the energy to get away again afterwards. The binding energy is the free atom's and the empty sheet's, less that of the deepest minimum that counts, which needn't lie on the path. A height is over the sheet's middle plane, as that lies about the atom. ", "empty_sheet": {"cell": "C70H4", "lattice_constant_A": 2.456, "faces_are_alike": true, "widest_straight_channel_radius_to_the_nuclei_A": 1.35, "buckling_A": 1.18, "cell_moment_muB": 0, "about": "It was relaxed from the lowest form that an earlier search, in our DFT code, had found from starts near the plain cut. One whose atoms have hopped to other sites could be lower.", "largest_move_as_the_opening_relaxed_A": 1.49}, "free_atom_moment_muB": {"r²SCAN+rVV10": 2.0, "HSE06+D3(BJ)": 2.0, "rev-vdW-DF2": 2.0, "RPBE+D3(0)": 2.0}, "outcome": "There is no barrier to give, as no path gave a reliable top. The roughly relaxed images of a path with no reliable top rise to about 1.7 eV over the upper landing, in r²SCAN+rVV10 on the quicker settings, though they may have skipped a higher point, or lie over a lower way. The guest is one of the sheet's own elements, so it can fill an empty site, or change places with one of the sheet's atoms. Only its own passage was searched, and such an exchange may be far easier, so no rate is given.", "energies": {"binding_energy_eV": {"r²SCAN+rVV10": 2.79, "HSE06+D3(BJ)": 2.77, "rev-vdW-DF2": 3.08, "RPBE+D3(0)": 2.91}, "deepest_minimum_over_an_adatom_on_the_perfect_sheet_eV": {"r²SCAN+rVV10": -1.79, "HSE06+D3(BJ)": -1.8, "rev-vdW-DF2": -1.74, "RPBE+D3(0)": -1.78}}, "agreement": {"binding_energy": "The 4 functionals span 0.31 eV (11% of r²SCAN+rVV10's value), and agree on the sign."}, "landing_from_above": {"height_A": 1.26, "nearest_neighbours_A": {"C": [1.41, 1.41]}, "moment_in_the_guest's_paw_sphere_muB": 0.14, "guest_bader_charge_e": 0.03, "largest_move_of_a_sheet_atom_A": 1.1, "sheet_bonds_opened": ["C–C from 1.46 to 2.35 Å"], "cell_moment_muB": 0}, "lower_minimum_with_an_atom_of_the_sheet_out_of_its_place": {"under_the_deepest_that_counts_on_the_quicker_settings_eV": 4.19, "height_A": -0.86, "from_the_axis_A": 1.03, "nearest_neighbours_A": {"H": [1.08, 1.1], "C": [1.51, 1.52]}, "sheet_bonds_opened": ["C–H from 1.08 to 2.16 Å", "C–H from 1.08 to 2.07 Å"]}, "path": {"about": "From above to below, in r²SCAN+rVV10 on the quicker settings and the coarser mesh. Energies count from the landing from above, and the images' include the smearing's entropy. Images are only roughly relaxed, on springs, and can lie a few per cent over a saddle. Of two humps in a hop that mirror each other only one was climbed.", "steps": [{"minimum_eV": 0.0, "height_A": 1.26, "nearest_neighbours_A": {"C": [1.41, 1.41]}}, {"hop": "it gave no reliable top"}, {"minimum_eV": 0.5, "height_A": 1.06, "nearest_neighbours_A": {"C": [1.44, 1.64, 1.69]}}, {"hop": "climbed", "top_eV": 1.17, "images_height_A": [1.06, 1.16, 1.05, 1.07, 0.92, 0.77, 0.76, 0.78, 0.59], "images_eV": [0.5, 0.64, 1.17, 0.12, -1.41, -2.09, -2.21, -2.66, -2.86], "images_cell_moment_muB": [0.0, 0.0, 0.0, 0.0, 0.0, 0.0, 0.0, 2.0, 2.0]}, {"minimum_eV": -2.86, "height_A": 0.59, "nearest_neighbours_A": {"H": [1.08], "C": [1.43, 1.5]}}, {"hop": "climbed", "top_eV": -2.5, "images_height_A": [0.59, 0.02, -0.55, -0.79, -0.87, -0.67, -0.7, -0.51, -0.43, -0.24, -0.57, -0.86], "images_eV": [-2.86, -2.5, -2.8, -2.66, -3.66, -3.96, -4.08, -3.89, -3.84, -3.96, -4.01, -4.19], "images_cell_moment_muB": [2.0, 2.0, 2.0, 2.0, 0.0, 0.0, 0.0, 0.0, 0.0, 0.0, 0.0, 0.0], "its_dips_relaxed": [{"minimum_eV": -2.81, "height_A": -0.6, "nearest_neighbours_A": {"H": [1.08], "C": [1.39, 1.5]}}, {"minimum_eV": -4.19, "height_A": -0.86, "nearest_neighbours_A": {"H": [1.08, 1.1], "C": [1.51, 1.52]}}]}, {"minimum_eV": -4.19, "height_A": -0.86, "nearest_neighbours_A": {"H": [1.08, 1.1], "C": [1.51, 1.52]}}, {"hop": "not climbed, as it looked far lower than the highest"}, {"minimum_eV": -2.86, "height_A": -0.59, "nearest_neighbours_A": {"H": [1.08], "C": [1.43, 1.5]}}, {"hop": "a copy of another by symmetry", "top_eV": 1.17, "images_height_A": [-0.59, -0.78, -0.76, -0.77, -0.92, -1.07, -1.05, -1.16, -1.06], "images_eV": [-2.86, -2.66, -2.21, -2.09, -1.41, 0.12, 1.17, 0.64, 0.5], "images_cell_moment_muB": [2.0, 2.0, 0.0, 0.0, 0.0, 0.0, 0.0, 0.0, 0.0]}, {"minimum_eV": 0.5, "height_A": -1.06, "nearest_neighbours_A": {"C": [1.44, 1.64, 1.69]}}, {"hop": "it gave no reliable top"}, {"minimum_eV": 0.0, "height_A": -1.26, "nearest_neighbours_A": {"C": [1.41, 1.41]}}], "crosses_this_far_from_the_axis_A": 0.9}, "structures": {"about": "Cartesian positions in Å, from r²SCAN+rVV10, of the guest and then of 24 of the sheet's atoms about its way.", "cell": [[14.737, 0.0, 0.0], [-7.368, 12.762, 0.0], [0.0, 0.0, 14.0]], "empty": ["C -1.83 2.49 0.25", "C -0.62 1.86 0.59", "C -1.84 3.91 0.17", "C 0.62 -1.86 -0.59", "C 1.83 -2.49 -0.25", "C 1.92 0.40 0.59", "C 3.07 -0.34 0.25", "C 0.61 2.52 0.53", "C 1.87 1.79 0.53", "C -0.61 4.62 0.21", "C 0.62 3.92 0.31", "C 3.05 -1.76 0.00", "C 4.30 0.36 0.17", "C 3.08 2.50 0.31", "C 4.31 1.78 0.21", "C -3.07 0.34 -0.25", "C -1.92 -0.40 -0.59", "C -3.05 1.76 0.00", "C -1.87 -1.79 -0.53", "C -0.61 -2.52 -0.53", "H -1.03 0.14 -0.87", "H -0.64 0.82 0.87", "H 1.03 -0.14 0.87", "H 0.64 -0.82 -0.87"], "landing_from_above": ["C 1.19 2.06 2.08", "C -1.96 2.56 0.36", "C -0.96 2.10 1.21", "C -1.89 3.94 0.04", "C 0.62 -1.83 -0.13", "C 1.85 -2.50 -0.09", "C 2.30 0.22 1.23", "C 3.20 -0.42 0.38", "C 0.25 2.78 1.33", "C 2.29 1.61 1.33", "C -0.66 4.65 0.16", "C 0.52 3.98 0.60", "C 3.10 -1.80 0.01", "C 4.36 0.33 0.05", "C 3.19 2.44 0.60", "C 4.35 1.75 0.17", "C -3.08 0.35 -0.10", "C -1.89 -0.38 -0.15", "C -3.11 1.79 -0.01", "C -1.86 -1.76 -0.18", "C -0.60 -2.49 -0.18", "H -0.97 0.18 -0.18", "H -1.09 1.19 1.78", "H 1.58 -0.35 1.80", "H 0.64 -0.75 -0.15"]}, "run_times": ["r²SCAN+rVV10 relaxations of the perfect sheet's unit in VASP, at eight lattice constants (2 atoms): 292 s on 8 vCPUs (AMD EPYC).", "r²SCAN+rVV10 relaxation in VASP, with any trials of other spin states, 13 runs (74 to 75 atoms): 1,056 to 13,235 s each on 16 vCPUs (AMD EPYC, Intel Xeon).", "a search for resting places and paths, by the learned potential PET-MAD-S 1.6 (75 atoms): 689 s on 8 vCPUs (AMD EPYC).", "r²SCAN+rVV10 relaxation of one image across its path, in VASP, 84 runs (75 atoms): 802 to 17,509 s each on 16 vCPUs (AMD EPYC, Intel Xeon).", "r²SCAN+rVV10 search for a saddle in VASP, which didn't settle, 5 runs (75 atoms): 3,738 to 26,316 s each on 16 vCPUs (AMD EPYC).", "r²SCAN+rVV10 search for the lowest crossing of two spin states, in VASP (75 atoms): 9,335 s on 16 vCPUs (AMD EPYC).", "r²SCAN+rVV10 search for a saddle in VASP, with the guest's vibrations and any trials of other spin states there, 2 runs (75 atoms): 5,183 to 5,914 s each on 16 vCPUs (AMD EPYC).", "single points in VASP, with any trials of other spin states, by r²SCAN+rVV10, rev-vdW-DF2, RPBE+D3(0), 2 runs (74 to 75 atoms): 4,827 to 9,767 s each on 16 vCPUs (AMD EPYC).", "single points in VASP, with any trials of other spin states, by r²SCAN+rVV10, HSE06+D3(BJ), 2 runs (74 to 75 atoms): 1,882 to 9,665 s each on 32 vCPUs (AMD EPYC).", "single points in VASP, with any trials of other spin states, by r²SCAN+rVV10, rev-vdW-DF2, RPBE+D3(0) (1 atoms): 473 s on 8 vCPUs (AMD EPYC).", "single points in VASP, with any trials of other spin states, by r²SCAN+rVV10, HSE06+D3(BJ) (1 atoms): 333 s on 8 vCPUs (AMD EPYC).", "single points in VASP, with any trials of other spin states, by r²SCAN+rVV10 (1 atoms): 150 s on 8 vCPUs (AMD EPYC)."]}